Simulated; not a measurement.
{"formula": "Na3Sn2ClF6", "space_group": "R-3c", "property": "relaxed structure and ground state", "method": {"name": "B3LYP", "program": "dft", "in_general": "The crystal is relaxed with density functional theory in a plane-wave PAW code, using B3LYP, a hybrid functional that was fitted to molecules, with a fifth of exact exchange, with spin. DFT starts from a learned potential's guess (PET-MAD or PET-OMat) where that lies near the starting structure, and from the starting structure too where the guess goes far. A few collinear magnetic orders are tried wherever a moment survives, and the relaxation keeps the starting symmetry unless such an order lowers it. All this is at 0 K, for perfectly ordered crystals, without zero-point energy, spin–orbit coupling, a Hubbard U or long-range dispersion forces. Here r²SCAN relaxes each crystal first and searches its magnetic orders. B3LYP then relaxes it again on a coarser k-mesh, and its energy is corrected to the usual mesh by the change that r²SCAN shows between the two. In HSE06, where we tested it, that leaves an error of about 2 meV per atom in an insulator, and up to 20 in a metal. Where both functionals give a crystal no moments and a gap of over 0.15 eV, and r²SCAN shows that the coarser mesh displaces its structure, that is corrected in the same way."}, "structure": {"cell": {"a": 5.807, "c": 45.765}, "sites": [["Na", "6b", 0, 0, 0], ["Na", "12c", 0, 0, 0.1845], ["Sn", "12c", 0, 0, 0.1113], ["Cl", "6a", 0, 0, 0.25], ["F", "36f", 0.0435, 0.4124, 0.308]], "relaxed_in": "B3LYP", "starting_structure": "a calculated one from the Materials Cloud three-dimensional crystals database, as copied in the data set Massive Atomic Diversity", "before_relaxation": {"space_group": "R-3c", "cell": {"a": 5.726, "c": 43.025}, "sites": [["Na", "6b", 0, 0, 0], ["Na", "12c", 0, 0, 0.1845], ["Sn", "12c", 0, 0, 0.1072], ["Cl", "6a", 0, 0, 0.25], ["F", "36f", 0.0418, 0.4178, 0.3062]]}}, "values": {"volume_Å3_per_atom": 18.57, "density_g_per_cm3": 3.4, "formation_energy_eV_per_atom": -2.568, "band_gap_eV": 4.88, "least_direct_gap_eV": 5.03, "magnetic_order": "none"}, "notes_on_the_results": {"notes": ["Relaxed Na₃Sn₂ClF₆: space group R-3c, 24 atoms in the primitive cell, 18.57 Å³ per atom, 3.40 g/cm³", "Neighbours: Na1 has 6 F at 2.31 Å [NaF₆ octahedron, angles 83 to 97°]. Na2 has 6 F (3 at 2.30 and 3 at 2.54 Å) and 1 Cl at 3.00 Å. Sn has 3 F at 2.10 Å [SnF₃ trigonal pyramid]. Cl has 2 Na at 3.00 Å (180° apart). F has 1 Sn at 2.10 Å and 3 Na (1 at 2.30, 1 at 2.31 and 1 at 2.54 Å). The shortest Na–Sn distance is 3.35 Å and Na–Na 3.45 Å.", "Formation energy: −2.568 eV per atom, from bcc Na (space group Im-3m), grey Sn (space group Fd-3m), Cl₂ molecules and F₂ molecules.", "Magnetism: no moments.", "r²SCAN had relaxed the crystal to 16.93 Å³ per atom.", "Band gap (B3LYP): 4.88 eV, indirect, from the zone-boundary point k = (0, 0.5, 1) to a point near k = (0.33, 0.33, 0.35). The least direct gap is 5.03 eV, at the zone-boundary point k = (0, 0.5, 1). On this structure r²SCAN's gap is 3.84 eV, and its least direct gap is 3.99 eV. Here k is in the reciprocal axes of the conventional cell."]}, "run_times": {"this_calculation": ["The learned potential PET-MAD, first guess at the structure, which DFT may not use (24 atoms): 10 s on 4 vCPUs (Intel Xeon).", "r²SCAN single point, 4 runs (24 atoms): from 5 s (16 k-points) to 14 s (32 k-points, spin-polarised) on 4 vCPUs (AMD EPYC), summing to 43 s.", "r²SCAN relaxation (24 atoms, 32 k-points, 4 steps): 5 s on 16 vCPUs (AMD EPYC).", "B3LYP relaxation, 2 runs (24 atoms, 16 k-points): 28 s (2 steps) and 76 s (7 steps) on 16 vCPUs (AMD EPYC).", "r²SCAN single point with band energies, 2 runs (24 atoms, 25 k-points): 10 s (bands at 31 k-points) and 13 s (bands at 18 k-points) on 16 vCPUs.", "B3LYP single point with band energies (24 atoms, 16 k-points, bands at 1 k-point): 27 s on 16 vCPUs (AMD EPYC).", "Together these used 46 vCPU-minutes."]}}